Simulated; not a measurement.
{"formula": "GaC4N2H4I3", "space_group": "P-1", "property": "refractive index and optical absorption", "method": {"name": "r²SCAN+rVV10 by independent particles, moved to HSE06's gap, without excitons, local fields, phonons or spin–orbit coupling", "program": "dft", "known_error": "In our tests on three crystals of molecules or rare-gas atoms the refractive index was 6 to 9% too high, partly because their relaxed cells are denser than the measured ones."}, "notes": ["Local fields, which are strong in a molecule or a molecular ion, would lower the index most along its bonds, and can halve the birefringence. If p, d or f levels of I form a band edge, spin–orbit coupling mixes them, which can brighten a weak or forbidden transition, though not one that parity forbids, and can shrink the spread between polarisations.", "The onsets rest on HSE06's gap, which is too narrow in such crystals, and leave out excitons, which lower a real edge and so take back much of that error, or reverse it. In our two tests, that gap lay 0.3 and 0.4 eV above the measured edge of absorption.", "Coordinates of k are in the reciprocal axes of the conventional cell.", "The remaining notes are on the crystal's structure and ground state.", "In a crystal of molecules, the gap in r²SCAN+rVV10 was typically 35 to 45% narrower than by G₀W₀ in our tests.", "With spin–orbit coupling a gap in r²SCAN+rVV10 is usually too narrow, so it needn't be nearer the real one than the gap without."], "caution": "Some of these results are doubtful; see the notes after them.", "structure": {"cell": {"a": 7.137, "b": 9.319, "c": 9.395, "alpha": 60.92, "beta": 79.47, "gamma": 87.8}, "sites": [["Ga", "2i", 0.1396, 0.3279, 0.3415], ["C", "2i", 0.092, 0.6634, 0.088], ["C", "2i", 0.123, 0.8328, 0.9957], ["C", "2i", 0.2984, 0.6575, 0.2521], ["C", "2i", 0.3248, 0.8275, 0.1589], ["N", "2i", 0.181, 0.5768, 0.2154], ["N", "2i", 0.2388, 0.9154, 0.0305], ["H", "2i", -0.006, 0.597, 0.0619], ["H", "2i", 0.0514, 0.9021, 0.8919], ["H", "2i", 0.3691, 0.5858, 0.356], ["H", "2i", 0.4183, 0.893, 0.1896], ["I", "2i", 0.2106, 0.7289, 0.6337], ["I", "2i", 0.2382, 0.239, 0.6155], ["I", "2i", 0.3458, 0.2466, 0.1461]], "relaxed_in": "r²SCAN+rVV10", "starting_structure": "a measured one from the Crystallography Open Database"}, "values": {"refractive_index_at_long_wavelengths": 1.9, "electronic_permittivity": 3.61, "refractive_index_at_589_nm": 1.97, "refractive_index_at_589_nm_by_polarisation": {"at 23° from b": 1.88, "at 44° from a": 1.92, "at 33° from c": 2.1}, "birefringence_at_long_wavelengths": 0.178, "birefringence_at_589_nm": 0.218, "abbe_number": 17, "onset_of_direct_absorption_at_1_per_μm_eV": 3.32, "onset_above_band_gap_eV": 0.03, "onset_of_direct_absorption_at_10_per_μm_eV": 4.84, "direct_absorption_at_589_nm_per_μm": 0, "efficiency_of_an_ideal_solar_cell_0.5_μm_thick_by_direct_absorption_percent": 2.1}, "ground_state": {"method": "r²SCAN+rVV10", "program": "dft", "energy_above_hull_meV_per_atom": 204, "magnetic_order": "none"}, "notes_on_the_results": {"notes": ["Every transition is moved up by 0.80 eV, which makes the least direct gap 3.32 eV, as in HSE06. The band gap in HSE06 is 3.29 eV, and without phonons nothing is absorbed between the two.", "The transition across r²SCAN+rVV10's least direct gap, at the zone-boundary point k = (0.5, 0.5, 0.5), is weak: its Kane energy 2|p|²/m is 0.47 eV, as a mean over polarisations. That is summed over the 2 transitions within about 0.03 eV of the lowest. The first transition at that point whose mean Kane energy is 1 eV or more lies 1.97 eV higher.", "Some polarisation reaches 1 per μm at 3.32 eV, and at 3.73 eV all of them do, a spread of 0.41 eV. The first polarisation lies at 23° from c and the last nearly perpendicular to the ac plane, 87° apart.", "Up to 10 eV, the mean ε₂, smoothed by 0.1 eV, has peaks of 0.87 at 3.9 eV, 4.3 at 5.2 eV and 6.5 at 7.1 eV.", "Spin–orbit coupling, which is left out, narrows the least direct gap by 0.17 eV, and may move the onsets by as much."]}, "run_times": {"this_property": ["HSE06 single point with band energies (28 atoms, 24 k-points, bands at 6 k-points): 45 s on 32 vCPUs (Intel Xeon).", "r²SCAN+rVV10 single point with independent-particle optics (28 atoms, 36 k-points, 198 bands, k·p interpolation between the k-points): 68 s on 16 vCPUs (Intel Xeon).", "r²SCAN+rVV10 single point with independent-particle optics (28 atoms, 36 k-points, 1 k-point for the optics, 50 empty bands): 40 s on 16 vCPUs (Intel Xeon).", "Together these used 53 vCPU-minutes."]}}